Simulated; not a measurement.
{"formula": "HfCo5", "space_group": "Cmmm", "property": "relaxed structure and formation energy", "method": {"name": "r²SCAN", "program": "dft", "known_error": "On magnetic metals in our tests, it missed measured formation enthalpies by 0.08 eV per atom and volumes by 2% on average. Its competing phases and elements may have used any of our builds. Put on one zero, their energies agreed within 0.13 meV per atom in nine of ten, but about one magnetic run in fifty ended in another state."}, "notes": ["A learned potential took the relaxation's first steps, and DFT finished it. No distortion of lower symmetry was looked for, except any that an order of spins or orbitals brings, so the crystal may be unstable against one.", "The values with spin–orbit coupling rest on a further run, with no atom moved and the spins started along c. All the others leave it out.", "The hull is built from a list of measured and predicted phases of these elements, in the same method. Most of those were relaxed by a learned potential and then loosely by DFT, which in a few left the potential's cell as it was.", "In our tests the cohesive energies of 22 transition metals missed by 0.4 eV per atom on average, and a compound carries its elements' errors in proportion.", "The states at the Fermi level are averaged over about 0.1 eV.", "A label such as Co1 counts that element's sites, in the structure's order.", "The formation energy is relative to hcp Hf and ferromagnetic fcc Co (lower in r²SCAN than its usual form).", "r²SCAN puts the magnetic metals Cr, Fe and Co too low in energy beside many of their compounds, so one that has been made can seem unstable, most of all where that element is among its competing phases. In our tests, the formation energies of CoSb, Co₂P, Zr₂Co, HfCo₂, FeGe, FeSi and Cr₃Si lay about 0.1 to 0.2 eV per atom above measured ones, but those of Pt's alloys with Cr or Fe (CrPt₃, FePt, FePt₃ and Fe₃Pt) lay about as far below.", "r²SCAN can give a metal moments that are too large, or that the real one lacks, and can choose the wrong order."], "values": {"formation_energy_eV_per_atom": -0.054, "energy_above_hull_meV_per_atom": 116, "cohesive_energy_eV_per_atom": 5.05, "band_gap_eV": 0.0, "states_at_fermi_level_per_eV_per_atom": 0.63, "unenhanced_sommerfeld_coefficient_mJ_per_K2_per_mol_of_atoms": 1.48, "density_g_per_cm3": 10.72, "volume_Å3_per_atom": 12.22, "magnetic_order": "ferromagnetic", "kind_of_order_is_decided_in_this_method": true, "net_moment_μB_per_formula_unit": 6.94, "formation_energy_with_spin_orbit_eV_per_atom": -0.058, "band_gap_with_spin_orbit_eV": 0.0, "states_at_fermi_level_with_spin_orbit_per_eV_per_atom": 0.63, "dimensions_of_bonding": 3, "is_polar": false, "nearest_neighbours_Å": {"Co–Co": 2.38, "Hf–Co": 2.57}, "neighbours": {"Hf": "12 Co (4 at 2.57, 4 at 2.68 and 4 at 2.70 Å) [cuboctahedron]", "Co1": "4 Hf at 2.57 Å and 8 Co (4 at 2.68 and 4 at 2.71 Å) [cuboctahedron]", "Co2": "10 Co at 2.38 to 2.71 Å and 2 Hf at 2.68 Å [cuboctahedron]", "Co3": "10 Co at 2.40 to 2.68 Å and 2 Hf at 2.70 Å [cuboctahedron]"}, "shortest_distances_of_other_pairs_Å": {"Hf–Hf": 3.59}, "lowest_mixture_of_other_formulas": [{"formula": "Hf6Co23", "space_group": "Fm-3m", "share_of_atoms": 0.806, "formation_energy_eV_per_atom": -0.211, "structure_is_from": "the Materials Project"}, {"formula": "Co", "share_of_atoms": 0.194}], "energy_above_that_mixture_meV_per_atom": 116}, "structure": {"cell": {"a": 3.586, "b": 11.132, "c": 3.672}, "sites": [["Hf", "2a", 0, 0, 0], ["Co", "2c", 0.5, 0, 0.5], ["Co", "4i", 0, 0.3206, 0], ["Co", "4j", 0, 0.1784, 0.5]], "relaxed_in": "r²SCAN", "before_relaxation": {"source": "a calculated one from the Alexandria database", "space_group": "Cmmm", "cell": {"a": 3.637, "b": 11.101, "c": 3.648}, "sites": [["Hf", "2a", 0, 0, 0], ["Co", "2c", 0.5, 0, 0.5], ["Co", "4i", 0, 0.3211, 0], ["Co", "4j", 0, 0.1789, 0.5]]}}, "notes_on_the_results": {"notes": ["Another structure of this formula, one built by analogy in space group F-43m, lies 71 meV per atom below the crystal. That structure has a formation energy of −0.125 eV per atom and 12.4 Å³ per atom, and is listed with 6 atoms in its primitive cell. On its own mesh of k-points, that structure's gap is zero in r²SCAN."]}, "run_times": {"relaxation_and_ground_state": ["The learned potential PET-OMat, first guess at the structure, which DFT may not use (6 atoms): 6 s on 4 vCPUs (Intel Xeon).", "r²SCAN single point, 17 runs: from 12 s (6 atoms, 160 k-points, spin-polarised) to 1.7 min (12 atoms, 288 k-points, spin-polarised, light settings) on 4 vCPUs (Intel Xeon), summing to 15 min.", "r²SCAN single point, 14 runs (spin-polarised): from 10 s (12 atoms, 288 k-points, light settings) to 2.0 min (24 atoms, 330 k-points) on 16 vCPUs, summing to 9.6 min.", "r²SCAN relaxation, 5 runs (spin-polarised): from 23 s (6 atoms, 540 k-points, 7 steps) to 1.8 min (24 atoms, 144 k-points, 11 steps) on 16 vCPUs (Intel Xeon), summing to 5.6 min.", "r²SCAN single point with band energies (6 atoms, 1,200 k-points, bands at 436 k-points, spin-polarised): 28 s on 16 vCPUs (Intel Xeon).", "r²SCAN single point with density of states (6 atoms, 288 k-points, 2,304-point k-mesh for the density of states, spin-polarised): 19 s on 16 vCPUs (Intel Xeon).", "r²SCAN+SOC single point with density of states (6 atoms, 288 k-points, 2,304-point k-mesh for the density of states): 46 s on 16 vCPUs (Intel Xeon).", "Together these used 5.5 vCPU-hours."]}}